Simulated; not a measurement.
{"formula": "Ba3Y2MoO9", "space_group": "C2/c", "property": "electronic permittivity and Born charges", "method": {"name": "HSE06 perturbation theory, with the ions held, on the structure from r²SCAN", "program": "dft", "known_error": "In our tests of HSE06 on 19 crystals without moments, the electronic permittivity was typically 2% from the measured one, and at worst 35% too low."}, "notes": ["The indices and the reflectance, at normal incidence, hold well below the gap and above the vibrations, and the polarisability is by Clausius and Mossotti's relation. A single permittivity is a mean over directions, and the single index and the reflectance follow from the mean electronic permittivity. The principal indices are listed lowest first, and the birefringence is their spread.", "Tensors have x along a and y in the plane of a and b, and a Born tensor is that of the atom at its site's listed position, with a row for each direction of the field. An element's sites are numbered in the structure's order.", "The structure's stability wasn't tested in HSE06.", "The remaining notes are on the crystal's structure and ground state.", "The gap in r²SCAN is typically 20 to 30% too narrow, by our tests."], "caution": "Some of these results are doubtful; see the notes after them.", "values": {"electronic_permittivity": 4.25, "refractive_index": 2.06, "principal_refractive_indices": [2.052, 2.056, 2.074], "birefringence": 0.022, "reflectance_below_the_gap": 0.12, "electronic_polarisability_Å3_per_formula_unit": 28.7, "electronic_permittivity_tensor": [[4.29, 0, -0.03], [0, 4.23, 0], [-0.03, 0, 4.23]], "born_charges_e": [{"site": "Ba1", "mean": 2.7, "tensor": [[2.6, 0, -0.1], [0, 2.4, 0], [-0.12, 0, 3.1]]}, {"site": "Ba2", "mean": 2.72, "tensor": [[2.9, -0.01, -0.12], [-0.09, 2.75, 0.04], [-0.1, 0.09, 2.52]]}, {"site": "Y", "mean": 4.44, "tensor": [[4.47, -0.13, 0], [0.09, 4.42, 0.18], [-0.03, -0.09, 4.43]]}, {"site": "Mo", "mean": 7.58, "tensor": [[7.73, -0.01, 0.01], [-0.06, 7.73, 0.05], [0, 0.04, 7.29]]}, {"site": "O1", "mean": -2.71, "tensor": [[-3.22, 0, 0.66], [0, -2.15, 0], [0.82, 0, -2.77]]}, {"site": "O2", "mean": -2.73, "tensor": [[-2.16, -0.87, -0.52], [-0.86, -3.6, -1.18], [-0.48, -1.16, -2.44]]}, {"site": "O3", "mean": -2.75, "tensor": [[-2.45, -0.9, -0.84], [-0.87, -2.96, -1.2], [-0.83, -1.18, -2.84]]}, {"site": "O4", "mean": -2.74, "tensor": [[-3.78, -0.02, 1.45], [-0.07, -1.75, 0.02], [1.4, 0.03, -2.68]]}, {"site": "O5", "mean": -2.72, "tensor": [[-2.53, 0.41, -0.25], [0.43, -2.84, 0.55], [-0.31, 0.65, -2.8]]}]}, "structure": {"cell": {"a": 10.475, "b": 5.981, "c": 14.75, "beta": 90.59}, "sites": [["Ba", "4e", 0, 0.0021, 0.25], ["Ba", "8f", 0.1657, 0.4988, 0.4132], ["Y", "8f", 0.1677, 0.4979, 0.6669], ["Mo", "4a", 0, 0, 0], ["O", "4e", 0, 0.4862, 0.25], ["O", "8f", 0.065, 0.2598, 0.5623], ["O", "8f", 0.0895, 0.1951, 0.0837], ["O", "8f", 0.1494, 0.0023, 0.4239], ["O", "8f", 0.23, 0.1955, 0.7338]], "relaxed_in": "r²SCAN", "starting_structure": "a guess, made by putting other elements into another crystal's structure, and relaxing or resizing it with learned potentials"}, "ground_state": {"method": "r²SCAN", "program": "dft", "energy_above_hull_meV_per_atom": 0, "magnetic_order": "none"}, "notes_on_the_results": {"notes": ["Those differ slightly, which adds to the error of any difference between the runs, and can by itself fail a check.", "The field's k-mesh was a little too coarse. So HSE06's response is corrected by two thirds of the change that r²SCAN shows from that mesh to a converged one, since HSE06's electronic permittivity changed by about that share in our tests. Uncorrected, the mean electronic permittivity is 4.21."]}, "run_times": {"this_property": ["HSE06 single point (30 atoms, 9 k-points): 33 s on 16 vCPUs (Intel Xeon).", "HSE06 DFPT permittivity and Born charges with their ground state (30 atoms, 9 k-points): 20 min on 16 vCPUs (Intel Xeon).", "r²SCAN DFPT permittivity and Born charges with their ground state (30 atoms, 9 k-points): 68 s on 16 vCPUs (AMD EPYC).", "r²SCAN DFPT permittivity and Born charges with their ground state (30 atoms, 30 k-points, further k-points of its own for the field's response): 51 s on 16 vCPUs (Intel Xeon).", "Together these used 6.1 vCPU-hours."]}}